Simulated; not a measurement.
{"formula": "NiCrTiS4", "space_group": "Imma", "property": "Bader charges", "method": {"name": "r²SCAN, with Bader's analysis of the density", "program": "our DFT code", "known_error": "In our tests on over 100 crystals, our DFT code's and VASP's mean charges of an element differed by 0.01 e in the median, and by about 0.3 e at most, in perchlorates, where our DFT code's match a calculation with all the electrons."}, "notes": ["A Bader charge is not an oxidation state: in a salt it's usually smaller, and in an alloy it also counts how the atoms share the space.", "Our own script averages the atoms' charges, and gives any maximum of the density on a bond between two like atoms of a non-metal or metalloid to those atoms.", "Electrons between the atoms, as in an electride, count as an atom's unless the density has a maximum there.", "The remaining notes are on the crystal's structure and ground state.", "Without a U, r²SCAN can turn an insulating sulfide or selenide with moments into a metal, as r²SCAN did GaV₄S₈ in our tests, though most such metals had no gap in HSE06 either.", "r²SCAN can give a metal moments that are too large, or that the real one lacks, and can choose the wrong order."], "values": {"mean_charges_e": {"Ni": 0.67, "Cr": 1.38, "Ti": 1.83, "S": -0.97}, "mean_basin_volumes_Å3": {"Ni": 12.8, "Cr": 9.6, "Ti": 9.0, "S": 22.1}}, "structure": {"cell": {"a": 7.074, "b": 7.109, "c": 9.53}, "sites": [["Ni", "4e", 0, 0.25, 0.6192], ["Cr", "4a", 0, 0, 0], ["Ti", "4c", 0.25, 0.25, 0.25], ["S", "8h", 0, 0.0125, 0.2528], ["S", "8i", 0.2285, 0.25, -0.0047]], "relaxed_in": "r²SCAN", "starting_structure": "a calculated one, made by putting other elements into a structure from the Materials Project or the Crystallography Open Database and relaxing it with the learned potential PET-OMat"}, "ground_state": {"method": "r²SCAN", "program": "our DFT code", "energy_above_hull_meV_per_atom": 4, "magnetic_order": "ferrimagnetic"}, "run_times": {"this_property": ["Our DFT code, r²SCAN single point with Bader charges (14 atoms, 7×7×7 k-mesh, spin-polarised): 34 s on 16 vCPUs (AMD EPYC)."]}}